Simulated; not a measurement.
{"formula": "Mg2GeS4", "space_group": "Pnma", "property": "point defect", "of": {"defect": "Li on Mg's site", "site": ["Mg", "4c", 0.2307, 0.25, 0.4957]}, "method": {"name": "r²SCAN supercell at one k-point, searched from several starting structures in PBEsol, corrected for its size, and set against HSE06's band edges", "program": "VASP 6.6.1, with our DFT code for the band edges and the permittivity, and pydefect 0.10.1 for the correction", "known_error": "Twenty-four acceptors' levels were 0.26 eV from measured ones on average, and mostly too deep; formation energies were 0.5 eV off for Schottky and Frenkel pairs, nearly all in halides, and a like calculation of neutral oxygen vacancies was 0.8 eV off."}, "notes": ["This Li has no valence electron left to give once the defect's charge is −1, so at +1 the further holes are on the host's atoms. Only the nearest neighbours are listed, so longer bonds may be left out. HSE06 often makes so wide a gap too narrow, by a few tenths of an eV or, in the widest, by over 2 eV, so levels may lie further from one edge or both than is given, and one just inside the true gap may be missed. The edges' error also passes into the formation energies of charged states, and of those with a shallow or localised carrier.", "The remaining notes are on the crystal's structure and ground state.", "The gap in r²SCAN is typically 20 to 30% too narrow, by our tests."], "caution": "Some of these results are doubtful; see the notes after them.", "structure": {"cell": {"a": 12.83, "b": 7.463, "c": 6.024}, "sites": [["Mg", "4a", 0, 0, 0], ["Mg", "4c", 0.2307, 0.25, 0.4957], ["Ge", "4c", 0.4107, 0.25, 0.913], ["S", "4c", 0.0685, 0.25, 0.744], ["S", "4c", 0.4075, 0.25, 0.2763], ["S", "8d", 0.167, 0.5179, 0.2492]], "relaxed_in": "r²SCAN", "starting_structure": "a calculated one from the Materials Project"}, "values": {"host_band_gap_eV": 3.5, "stable_charges": [1, -1], "further_charges_may_be_stable": true, "transition_levels": [{"charges": "+1/-1", "above_valence_band_eV": 0.71, "below_conduction_band_eV": 2.78}], "formation_energy_with_fermi_level_at_valence_band_top_eV": {"+1": 0.47, "-1": 1.9}, "formation_energy_with_fermi_level_in_mid_gap_eV": 0.15, "growth_for_these_energies": {"favours_the_defect": "most", "chemical_potentials_from_elements_at_0_K_eV": {"Li": -2.49, "Mg": -3.49}, "in_equilibrium_with": ["elemental S", "solid GeS₂ from the Materials Project", "solid Li₄MgGe₂S₇ (structure by analogy)"]}}, "ground_state": {"method": "r²SCAN", "program": "our DFT code", "energy_above_hull_meV_per_atom": 0, "magnetic_order": "none"}, "notes_on_the_results": {"notes": ["Charges from +3 to −1 were calculated, in a supercell of 56 atoms whose images lie 9.6 Å apart. There, at one mean-value k-point, away from Γ, VASP relaxed 16 defect structures with PBEsol, and then, with r²SCAN, the best at each charge that the defect held. A relaxation stops, often at its first step in the second functional, once it is predicted to gain under 4 meV more in the first or 8 meV in the second, and that gain is counted. One that runs out of steps may have up to 50 meV left. The size correction (after Kumagai and Oba) uses a static permittivity of 8.8 to 10.0 by axis. Of two sites it is on the one that is lowest at a charge of −1, by 0.11 eV in PBEsol. Its other charges were started only there, and on another site its levels may differ.", "Aligned by the mean electrostatic potential, HSE06's valence-band top lies 0.46 eV below r²SCAN's, and its conduction-band bottom 0.24 eV above r²SCAN's, whose gap is 2.80 eV with the supercell's settings. Unless it is said below, a deep level stays put while those edges move, so its depth changes by that edge's shift.", "The level (+1/−1) takes more than one electron at once, but there the charge 0 lies 0.02 eV higher with its hole self-trapped (and its self-interaction taken out), so near that a negative U isn't shown.", "At a charge of −1, it has 6 S at 2.54 to 2.75 Å, where Mg had 6 S at 2.56 to 2.66 Å. At a charge of +1, it has 6 S at 2.38 to 2.82 Å, where Mg had 6 S at 2.56 to 2.66 Å, and lies 0.5 Å off the site, and 2 S atoms have moved 0.8 to 0.9 Å off their sites, and two S have formed a bond of 2.06 Å.", "The following capture's numbers are only for information, and aren't settled, since one of its two states is never stable. At a charge of 0 the defect can capture an electron from the conduction-band bottom, which frees 2.80 eV. The atoms then move, by 2.7 amu^½ Å in mass-weighted distance, and give 0.57 eV to phonons, so the emission peaks at 2.23 eV. Of that relaxation, 0.14 eV is the correction for the cell's size, mostly for the ions' polarisation beyond it. The motion and its forces are only those within the cell. By the forces that set off that motion, the phonons' mean energy is 34 meV, and so the Huang–Rhys factor is 17. That makes the band 0.33 eV wide at half its height in the cold, and 0.43 eV at 300 K. The two states' parabolas cross 2.2 eV up, which is the classical barrier to capture without light. Any error in HSE06's gap passes into these energies. This capture is at the level (0/−1), 0.69 eV above the valence-band top and 2.80 eV below the conduction-band bottom. That isn't among the levels above, since the state at a charge of 0 misses being stable by 0.02 eV where it comes nearest. In that state the hole traps itself. 67% of its orbital is on one S. The S's bond to Ge, of 2.22 Å, lengthens by 0.08 Å, its 2 bonds to Mg, of 2.58 Å, lengthen by between 0.05 and 0.08 Å, and its bond to Li, of 2.75 Å, lengthens by 0.51 Å. The S moves 0.34 Å relative to those neighbours.", "With the Fermi level at the valence-band top, the formation energy is 1.21 eV at a charge of 0. By these runs that charge is never stable.", "With the Fermi level less than 1.60 eV below the conduction-band bottom its energy is below zero, so it would form until it had pushed the Fermi level back."]}, "run_times": {"this_property": ["Our DFT code, r²SCAN single point (28 atoms, 18 k-points): 12 s on 4 vCPUs (AMD EPYC).", "Our DFT code, HSE06 single point with band energies (28 atoms, 18 k-points, bands at 1 k-point): 98 s on 32 vCPUs (AMD EPYC).", "Our DFT code, r²SCAN single point with band energies (28 atoms, 32 k-points, bands at 4 k-points): 22 s on 4 vCPUs (AMD EPYC).", "Our DFT code, r²SCAN DFPT Γ-point phonons, permittivity and Born charges with their ground state (28 atoms, 36 k-points, further k-points of its own for the field's response): 2.9 min on 16 vCPUs (AMD EPYC).", "pydefect, finite-size charge corrections, 25 runs: 2 to 4 s each on 4 vCPUs (AMD EPYC), summing to 61 s.", "Its runs, timed or not, include those on the perfect crystal, and any on an element, but not those behind its hull of competing phases."]}}